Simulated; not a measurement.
{"formula": "In2TiO5", "space_group": "Pnma", "property": "vacancy", "of": {"defect": "In vacancy", "site": ["In", "4c", 0.0999, 0.25, 0.0835], "charge": 0}, "method": {"name": "r²SCAN supercell, relaxed in a fixed cell", "program": "dft", "known_error": "In 25 pure metals the vacancy's energy was 0.3 eV from the measured one on average and up to 1.1 eV off, and five vacancies other than O's in compounds with a gap were 0.2 to 1.1 eV too low; no alloy or metallic compound was checked, and of magnetic compounds only two oxides, whose O vacancies were 0.3 and 0.9 eV too high."}, "notes": ["It is in a supercell of 128 atoms that repeats every 10.1 Å.", "In the compound the chemical potential of In is at most its element's, and wherever it is lower, the vacancy costs less by as much.", "Only the neutral defect was calculated, though in a crystal with a gap a charged one may cost less.", "An element's sites are numbered in the order in which the structure lists them.", "The remaining notes are on the crystal's structure and ground state.", "The gap in r²SCAN is typically 20 to 30% too narrow, by our tests."], "values": {"formation_energy_with_its_atom_put_in_its_element_eV": 8.2, "the_same_with_no_atom_moved_eV": 10.59, "element_as": "tetragonal In (space group I4/mmm)", "change_of_net_moment_muB": 1.0}, "structure": {"cell": {"a": 7.277, "b": 3.5, "c": 14.955}, "sites": [["In", "4c", 0.0999, 0.25, 0.0835], ["In", "4c", 0.1725, 0.25, 0.7395], ["Ti", "4c", 0.1088, 0.25, 0.4222], ["O", "4c", 0.2411, 0.25, 0.3195], ["O", "4c", 0.3464, 0.25, 0.4957], ["O", "4c", 0.3714, 0.25, 0.1487], ["O", "4c", 0.4264, 0.25, 0.9545], ["O", "4c", 0.4391, 0.25, 0.6756]], "relaxed_in": "r²SCAN", "starting_structure": "a calculated one from the Materials Project"}, "ground_state": {"method": "r²SCAN", "program": "dft", "energy_above_hull_meV_per_atom": 0, "magnetic_order": "none"}, "notes_on_the_results": {"notes": ["Of the sites that DFT relaxed, the cheapest is In1.", "Relaxing moves the nearest atoms: 6 O by between 0.62 Å inwards and 0.37 Å outwards. That counts only the distance from the site, and the whole move is up to 1.83 Å. The distances that shorten by 0.4 Å or more, to under 3.6 Å, are 1 O–O from 2.84 to 1.32 Å, 1 In–O from 2.99 to 2.32 Å, 2 In–O from 3.02 to 2.52 Å, 1 O–Ti from 4.50 to 2.97 Å, 1 In–O from 4.13 to 3.09 Å, 1 In–O from 4.25 to 3.56 Å and 5 more, which may include new bonds. One further O atom moves by 0.7 Å.", "The crystal's gap in r²SCAN is 2.75 eV, and the vacancy leaves 2.0 electrons in it, about 0.5 eV above the valence band, and 1.0 empty states in it, about 1.6 eV above the valence band. Further filled levels lie up to about 0.2 eV above the valence band.", "A learned potential (PET-OMat) gave DFT its first guesses. It also pushed the atoms around this vacancy to look for other minima, and the lowest that it reached in that way led DFT to the form that counts. Such a search can miss a still lower one. Eight further starting structures for DFT had a new bond between two of the vacancy's anions. Those gave no clearly lower form. Also relaxed: In1 from its first guess, 0.27 eV higher (its largest move is O's 0.92 Å and its shortest new contact is O–O at 1.47 Å); In2 from a pushed guess, 0.31 eV higher (its largest move is O's 1.27 Å, its shortest new contact is O–O at 1.31 Å and its highest filled level lies about 0.3 eV above the valence band); In1 from a starting structure with bonded anions, 0.38 eV higher (its largest move is O's 1.76 Å, its shortest new contact is O–O at 1.32 Å and its highest filled level lies about 0.4 eV above the valence band); In1 from a starting structure with bonded anions, 0.42 eV higher; In1 from a starting structure with bonded anions, 0.52 eV higher; In2 from a starting structure with bonded anions, 0.56 eV higher; In2 from a starting structure with bonded anions, 0.82 eV higher; In2 from its first guess, 1.08 eV higher."]}, "run_times": {"this_property": ["The learned potential PET-OMat, relaxations of a supercell with a vacancy (127 atoms, 2 defect positions): 97 s on 16 vCPUs (Intel Xeon).", "r²SCAN relaxation in a fixed cell, 29 runs (4 k-points): from 56 s (127 atoms, 7 steps) to 4.0 min (127 atoms, spin-polarised, 10 steps) on 16 vCPUs, summing to 65 min.", "r²SCAN single point, 33 runs (127 atoms, spin-polarised): from 51 s (4 k-points) to 4.1 min (16 k-points) on 16 vCPUs (AMD EPYC), summing to 43 min.", "r²SCAN single point, 2 runs (32 atoms): 19 s (64 k-points) and 22 s (16 k-points) on 4 vCPUs.", "Together these used 29 vCPU-hours.", "Its runs, timed or not, include those on the perfect crystal, but not any shared ones behind its element's energy."]}}